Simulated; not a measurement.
{"formula": "LaN", "space_group": "Fm-3m", "property": "surface energy and band edges", "of": {"face": "(3 1 1)", "termination": "half a plane of La, with N at 0.80 Å beneath it as cut"}, "method": {"name": "r²SCAN on a slab, with HSE06 for the band edges that are marked so", "program": "dft", "known_error": "In our tests on ten faces, ionisation energies were on average 0.4 eV off in HSE06 and 0.8 in r²SCAN, and up to 1.1 and 1.7 too low (MgO), and seven faces' affinities 0.3 and 0.4 eV off on average, and up to 0.9 and 1.2; the surface energy is untested."}, "notes": ["The cut leaves half of one plane on each side, and a face that ends in a whole plane can have very different values.", "The cut breaks 21.4 La–N (2.65 Å) bonds per nm², for the two new faces together.", "The slab is bare and stoichiometric. A learned potential (PET-OMat) chose its cut and starting positions, from which r²SCAN relaxed it, with its middle held. A reconstruction may have been missed.", "The remaining notes are on the crystal's structure and ground state.", "A real form can lie above another if it is made at high pressure or temperature. DFT can also misrank two forms, as r²SCAN puts rutile above anatase, and hcp Co above bcc."], "caution": "Some of these results are doubtful; see the notes after them.", "values": {"surface_energy_J_per_m2": 0.9, "ionisation_energy_eV": 2.04, "electron_affinity_eV": 1.83, "ionisation_energy_hse06_eV": 2.47, "electron_affinity_hse06_eV": 1.69, "gap_at_face_eV": 0.2, "tensile_surface_stress_averaged_over_directions_N_per_m": 0.6, "outer_atoms_move_out_from_slab_middle_A": {"La": -0.1}}, "structure": {"cell": {"a": 5.305}, "sites": [["La", "4a", 0, 0, 0], ["N", "4b", 0.5, 0.5, 0.5]], "relaxed_in": "r²SCAN", "starting_structure": "a measured one from the Crystallography Open Database", "slab": {"atoms": 56, "thickness_A": 22.4, "surface_cell": {"a": 6.5, "b": 7.5, "gamma": 73.2}}}, "ground_state": {"method": "r²SCAN", "program": "dft", "energy_above_hull_meV_per_atom": 12, "magnetic_order": "none"}, "notes_on_the_results": {"notes": ["Relaxed in a learned potential, the crystal itself gains a little by distorting, which may have lowered this surface energy by up to 0.07 J/m².", "The surface stress isn't converged with thickness: a thinner slab gives 1.0 N/m.", "The remaining notes are on the crystal's structure and ground state.", "The crystal lies 12 meV per atom above another structure of this formula, one from our own calculations in space group I4mm.", "In r²SCAN, a gap as narrow as this crystal's is often half the real one, or less."]}, "run_times": {"this_property": ["The learned potential PET-OMat, first guess at the structure, which DFT may not use (2 atoms): 8 s on 4 vCPUs (AMD EPYC).", "The learned potential PET-OMat, screening and relaxations of candidate slabs, 3 runs (at most 128 atoms): from 24 s (1 face) to 60 s (7 faces) on 16 vCPUs (AMD EPYC), summing to 2.0 min.", "r²SCAN relaxation in a fixed cell, 3 runs (cell with vacuum, 5 steps): from 11 s (12 atoms, 36 k-points) to 36 s (26 atoms, 25 k-points) on 4 vCPUs, summing to 72 s.", "r²SCAN relaxation in a fixed cell, 3 runs (cell with vacuum): from 31 s (36 atoms, 25 k-points, 8 steps) to 48 s (56 atoms, 12 k-points, 7 steps) on 16 vCPUs (AMD EPYC), summing to 2.1 min.", "r²SCAN single point, 8 runs: from 4 s (2 atoms, 832 k-points) to 72 s (26 atoms, 36 k-points, cell with vacuum) on 4 vCPUs, summing to 2.8 min.", "r²SCAN single point, 4 runs (cell with vacuum): from 15 s (40 atoms, 9 k-points) to 44 s (56 atoms, 20 k-points) on 16 vCPUs (AMD EPYC), summing to 2.0 min.", "r²SCAN single point with band energies, 3 runs (cell with vacuum): from 11 s (16 atoms, 64 k-points, bands at 23 k-points) to 86 s (56 atoms, 20 k-points, bands at 20 k-points) on 16 vCPUs (AMD EPYC), summing to 2.3 min.", "r²SCAN single point with band energies, 2 runs (2 atoms, bands at 1 k-point): 4 s (7×7×7 k-mesh) and 5 s (8×8×8 k-mesh) on 4 vCPUs (AMD EPYC).", "HSE06 single point with band energies, 2 runs (2 atoms, 7×7×7 k-mesh): 5 s (bands at 3 k-points) and 6 s (bands at 1 k-point) on 16 vCPUs (AMD EPYC).", "HSE06 single point, 3 runs (cell with vacuum): from 43 s (12 atoms, 25 k-points) to 36 min (40 atoms, 9 k-points) on 16 vCPUs (AMD EPYC), summing to 45 min.", "Together these used 15 vCPU-hours.", "These runs were for 3 cuts of its faces together."]}}